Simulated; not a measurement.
{"series": "A molecule parts over two of the surface's atoms (the etchant: HX; the proton's relay: none; the surface: bare hexagonal La₂O₃(0001); the earlier steps: 1 × HX on one O; the atoms to which its halves are drawn: La and OH)", "what_changes": "the halogen X", "about": "These values are gathered from the members' own records, and the series may have further members that aren't given here. A pair of members is compared in the methods that have both. The methods disagree on it if two put it in opposite orders, each by more than any stated margin, and it's otherwise too close to tell if one is within that margin. Signs are counted likewise. A percentage is null where the mean size is within the margin. Agreement between methods doesn't show that they're right.", "quantities": [{"quantity": "the reaction energy, in eV", "methods_and_checks": ["Plane-wave PAW DFT on slabs in VASP 6.6.1, with no zero-point terms. A learned potential proposed the structures, r²SCAN+rVV10 converged them, and any other method is a single point on those. This sort of step hasn't been checked against measurements. Where 17 saddles from the same search were set against experiments, mostly for small molecules on silicon and metals, r²SCAN+rVV10's energy from the gas was off by 0.38 eV on average (70% of their mean size), and too low in 16. These checks, and any counts of repeated searches, are from calculations in our DFT code, another code. The quickest 26 of 28 steps that were searched afresh in both codes had the same sort of outcome, though in one a search found only a part of the path. Their r²SCAN+rVV10 barriers and other energies differed by a mean 0.018 eV (under 2%), and by at most 0.05 eV but for two reaction energies (0.13 and 0.28 eV), whose searches probably found different products. The other 2 weren't compared. RPBE has no dispersion term, so can put a state that dispersion binds, as it does a large adsorbed molecule, far too high. The methods' agreement is therefore also counted without it."], "members": [{"member": "F", "note": "Its own record lists a doubt. It's to the lowest product found. The path's own is -0.74 eV in r²SCAN+rVV10. The lowest product also has La60–O87 and La73–F91 formed, and La61–O88 and La80–F91 parted, which its energy includes.", "r²SCAN+rVV10": -0.81, "HSE06-D3(BJ)": -0.77, "rev-vdW-DF2": -0.77, "RPBE": -0.87}, {"member": "Cl", "note": "Its own record lists a doubt.", "r²SCAN+rVV10": -0.68, "HSE06-D3(BJ)": -0.88, "rev-vdW-DF2": -0.6, "RPBE": -0.49}, {"member": "Br", "note": "It's to the lowest product found. The first search's product gives -0.62 eV in r²SCAN+rVV10. The lowest product also has La60–O87, La73–Br91 and La74–Br91 formed, and La81–Br91 parted, which its energy includes. r²SCAN+rVV10 chose that product, and in RPBE the record's other one is lower.", "r²SCAN+rVV10": -0.69, "HSE06-D3(BJ)": -0.97, "rev-vdW-DF2": -0.6}]}]}